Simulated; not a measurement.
{"subject": "Diffusion of one Sb adatom on Mg(0001)", "series": ["Adatoms on Mg(0001), in which the adatom changes", "Sb adatoms on metals' close-packed faces, in which the substrate's metal changes"], "substrate": "The cell has Mg₆₄ and one adatom, in 12.71 × 12.71 Å at 60°, and is 23.2 Å high. It was cut from the hcp crystal (a = 3.177 Å in r²SCAN+rVV10, and r²SCAN+rVV10's c/a of 1.618), with close-packed rows along x, and its lowest 32 atoms are held. The clean slab was relaxed in each semilocal method, also from one random shake, which found nothing lower by over 0.02 eV. No other reconstruction was tried, whatever the real face does.", "method": {"r²SCAN+rVV10": "Plane-wave PAW in the DFT code, with a cutoff of 450 eV (the middle of a smooth one), 3 × 3 k-points centred on Γ, Gaussian smearing of 0.15 eV extrapolated to zero, and a dipole correction. Sites and saddles were run without spin, unless a test of each found a lower magnetic state. Each site and saddle is converged to 0.03 eV/Å on DFT's own forces, and each saddle's DFT curvature along its path is negative or nearly zero, unless a doubt says otherwise. Forces had an SCF tolerance of 1e-6 eV an atom, which is looser than the default. Each energy had the default, and the program's search for lower electronic states.", "PBEsol": "Converged in the same way at its own lattice constant (-0.0%), with a cutoff of 420 eV. Its points began at r²SCAN+rVV10's, and it had no search of its own for other sites or paths.", "RPBE": "Converged in the same way at its own lattice constant (+1.7%), with a cutoff of 420 eV. Its points began at r²SCAN+rVV10's, and it had no search of its own for other sites or paths.", "search": "The learned potential PET-MAD-S v1.6.0, corrected to this case's 13 r²SCAN+rVV10 points, proposed the structures. From 6 unlike places it found 1 site and traced 2 paths between sites, and 2 exchanges with one surface atom, of which DFT followed the lowest if it came within about 0.6 eV of the hops. Every energy here is DFT's, but which sites a saddle joins, and the stability of each point in other directions, rest on that corrected potential. An exchange that DFT didn't follow can still end far below the adatom's lowest site.", "left_out": "The energies have no zero-point or thermal part, and no spin–orbit coupling. The cell is neutral, and the surface has no defects but those named."}, "known_errors": ["Against 87 measured barriers on flat faces, mostly of metals, r²SCAN+rVV10's median error is 26% (0.08 eV), more often too high than too low, which misses our mark of 20%. Between cases that share an adatom or a substrate and differ by over 0.1 eV, it has the right order in 169 of 186 pairs, with a mean error of 47% of the mean difference. The measurements have errors too, and those of different laboratories sometimes differ severalfold. On the 67 that all three have, the median errors are 25% in r²SCAN+rVV10, 26% in PBEsol and 19% in RPBE.", "Against 26 measured adsorption energies of metal atoms, nearly all on metals, r²SCAN+rVV10's median error is 26% (0.53 eV; always guessing the measured median gives 15%), and it binds too strongly in 21. That misses our mark of 10%.", "A harder search from other starts, begun on another potential, was made for 24 random cases of this sort. It changed none of 31 barriers by over 0.03 eV, and 2 more had a value in only one of the searches. Rearranged structures are only met by chance, and it met one over 0.1 eV below the usual search's lowest in 1 of those cases. In one its lowest site was 1.6 eV (20%) higher.", "In 15 random cases on flat metals, two more layers with a finer k-mesh and more vacuum changed barriers by a mean of 0.01 eV (2% of their mean size) and at most 0.03 eV, and adsorption energies by a mean of 0.04 eV (1% or less of their mean size) and at most 0.14 eV. In 1 case the larger cell gave no barrier. In one more the two cells' lowest sites were unlike structures, 2.8 eV apart.", "In 11 random cases on flat metals, a wider cell changed barriers by a mean of 0.01 eV (3% of their mean size) and at most 0.07 eV, and adsorption energies by a mean of 0.04 eV (1% of their mean size) and at most 0.11 eV. In one more the two cells' lowest sites were unlike structures, 1.1 eV apart."], "meanings": "An adsorption energy is from the clean slab and the free atom, and is negative where the atom binds. A barrier for hopping is the highest saddle on the lowest route that was found from the adatom's lowest site to a copy of it, less that site's energy. A structure counts as rearranged, and not as a site, if an atom of the slab has left its place, or if the adatom lies over 2 Å below where it would touch the slab from above (by covalent radii).", "energies_eV": {"barrier for hopping, in the easiest direction": {"r²SCAN+rVV10": 0.116, "PBEsol": 0.122, "RPBE": 0.101}, "adsorption energy": {"r²SCAN+rVV10": -3.093, "PBEsol": -3.363, "RPBE": -2.701}}, "agreement_between_methods": ["The barrier for hopping spans 0.021 eV among these 3 methods, or 19% of their mean size.", "The adsorption energy spans 0.662 eV among these 3 methods, or 22% of their mean size.", "They agree on the sign of each energy that more than one of them gives."], "rates_per_second": {"about": "At 25, 100, 250 and 400 °C, for crossing one copy of that saddle from the site that its barrier counts from, by transition-state theory with no tunnelling or recrossing. Every method takes r²SCAN+rVV10's prefactors, which treat the adatom alone, on a held slab, as a quantum harmonic oscillator. The prefactors haven't been checked against measurements, and an error of 0.1 eV in a barrier changes a rate 49-fold at 25 °C and 5.6-fold at 400 °C.", "hopping, in the easiest direction": {"prefactor": "2.0e12, 2.0e12, 2.0e12, 2.0e12 (from vibrations of 1.5, 2.7 and 3.6 THz at the site, and 1.9 and 3.6 THz across the saddle)", "note": "The barrier is under 3 kT from 250 °C in r²SCAN+rVV10, PBEsol and RPBE. The motion is then no longer by separate hops, and the rate is only a scale.", "r²SCAN+rVV10": "2.2e10, 5.5e10, 1.6e11, 2.7e11", "PBEsol": "1.8e10, 4.6e10, 1.4e11, 2.5e11", "RPBE": "4.0e10, 8.8e10, 2.2e11, 3.6e11", "fastest_over_slowest": "2.3, 1.9, 1.6, 1.4"}}, "routes_in_r²SCAN+rVV10": {"barrier for hopping, in the easiest direction": "Routes of this height span the whole plane. On the corrected potential one of them has 2 moves, of 1.4 and 1.8 Å, and advances by (1.6, 2.8) Å."}, "sites_and_saddles_in_r²SCAN+rVV10": {"lowest site": {"place": "a bridge", "nearest_neighbours_A": "2 Mg at 2.75, 1 Mg at 2.99, 1 Mg at 3.15", "height_over_the_clean_slab's_outermost_atom_A": 1.9, "most_displaced_atom_of_the_slab": "Mg, by 0.31 Å", "adatom's_Hirshfeld_moment_muB": 0.0, "change_in_the_work_function_eV": 0.26, "atoms_around_the_adatom_A": "Sb 0.00 0.00 0.00; Mg 1.00 -1.49 -2.08; Mg -0.79 1.62 -2.08; Mg -2.15 -1.24 -1.68; Mg 2.30 1.32 -1.70; Mg -3.92 1.48 -1.95; Mg -0.67 -4.14 -1.95; Mg -0.65 -0.38 -4.58"}, "saddle of the hop": {"energy_over_the_lowest_site_eV": 0.116, "place": "an fcc hollow (above no atom of the second layer)", "nearest_neighbours_A": "2 Mg at 2.79, 1 Mg at 2.80", "height_over_the_clean_slab's_outermost_atom_A": 1.98, "most_displaced_atom_of_the_slab": "Mg, by 0.10 Å", "adatom's_Hirshfeld_moment_muB": 0.0, "change_in_the_work_function_eV": 0.29, "adatom's_rough_share_of_the_motion_along_the_path": 0.6, "atoms_around_the_adatom_A": "Sb 0.00 0.00 0.00; Mg 0.02 -1.89 -2.05; Mg -1.63 0.98 -2.04; Mg 1.66 0.97 -2.04; Mg -3.18 -1.82 -1.99; Mg 3.22 -1.82 -1.99; Mg 0.02 3.72 -2.00"}}, "clean_surface": {"work_function_eV": {"r²SCAN+rVV10": 3.96, "PBEsol": 3.86, "RPBE": 3.73}}, "free_atom": {"moment_muB": {"r²SCAN+rVV10": 3.0, "PBEsol": 3.0, "RPBE": 3.0}}, "run_times": ["r²SCAN+rVV10 relaxation of a bulk metal in the DFT code (2 atoms): 15 s on 8 vCPUs (AMD EPYC).", "r²SCAN+rVV10 relaxation of a clean slab (64 atoms): 142 s on 16 vCPUs (AMD EPYC).", "search for sites and paths on the learned potential PET-MAD-S v1.6.0 (65 atoms): 165 s on 8 vCPUs (Intel Xeon).", "r²SCAN+rVV10 single points that steer the search in the DFT code, 2 runs (65 atoms): 9 to 13 s each on one H100.", "search for sites and paths on the learned potential PET-MAD-S v1.6.0, corrected to the DFT points so far, 4 runs (65 atoms): 170 to 238 s each on 8 vCPUs (AMD EPYC, Intel Xeon).", "r²SCAN+rVV10 points that settle a minimum, and its search for lower states, in the DFT code, 3 runs (65 atoms): 28 to 44 s each on one H100.", "r²SCAN+rVV10 points that settle a saddle, and its search for lower states, in the DFT code, 2 runs (65 atoms): 31 to 48 s each on one H100.", "r²SCAN+rVV10 single point of a clean slab, with the search for lower states, in the DFT code (64 atoms): 157 s on 16 vCPUs (AMD EPYC).", "r²SCAN+rVV10 states of a free atom in the DFT code (1 atoms): 40 s on 8 vCPUs (AMD EPYC).", "r²SCAN+rVV10 single points for the adatom's vibrations in the DFT code, 2 runs (65 atoms): 18 to 25 s each on one H100.", "PBEsol relaxation of a bulk metal in the DFT code (2 atoms): 7 s on 8 vCPUs (AMD EPYC).", "PBEsol relaxation of a clean slab, 2 runs (64 atoms): 26 to 138 s each on 16 vCPUs (AMD EPYC, Intel Xeon).", "PBEsol single point of a clean slab, with the search for lower states, in the DFT code (64 atoms): 162 s on 16 vCPUs (Intel Xeon).", "PBEsol states of a free atom in the DFT code (1 atoms): 12 s on 8 vCPUs (AMD EPYC).", "PBEsol points that settle a minimum, and its search for lower states, in the DFT code (65 atoms): 23 s on one H100.", "PBEsol points that settle a saddle, and its search for lower states, in the DFT code, 2 runs (65 atoms): 33 to 42 s each on one H100.", "RPBE relaxation of a bulk metal in the DFT code (2 atoms): 7 s on 8 vCPUs (AMD EPYC).", "RPBE relaxation of a clean slab, 2 runs (64 atoms): 17 to 274 s each on 16 vCPUs (AMD EPYC, Intel Xeon).", "RPBE single point of a clean slab, with the search for lower states, in the DFT code (64 atoms): 136 s on 16 vCPUs (AMD EPYC).", "RPBE states of a free atom in the DFT code (1 atoms): 14 s on 8 vCPUs (AMD EPYC).", "RPBE points that settle a minimum, and its search for lower states, in the DFT code (65 atoms): 37 s on one H100.", "RPBE points that settle a saddle, and its search for lower states, in the DFT code, 2 runs (65 atoms): 31 to 33 s each on one H100."]}